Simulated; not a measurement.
{"formula": "TmPtP", "space_group": "P-6m2", "property": "Bader charges", "method": {"name": "r²SCAN, with Bader's analysis of the density", "program": "our DFT code", "known_error": "In our tests on ten compounds of lanthanides with 4f in the core, our DFT code's charge on the lanthanide was 0.03 to 0.08 e higher than VASP's, and no other element's differed by more."}, "notes": ["A Bader charge is not an oxidation state: in a salt it's usually smaller, and in an alloy it also counts how the atoms share the space.", "Our own script averages the atoms' charges, and gives any maximum of the density on a bond between two like atoms of a non-metal or metalloid to those atoms.", "Electrons between the atoms, as in an electride, count as an atom's unless the density has a maximum there.", "The values leave out spin–orbit coupling.", "The remaining notes are on the crystal's structure and ground state.", "Tm is calculated as trivalent, with its 4f electrons held in the core, so their moment and levels are left out. Its PAW file is pslibrary's, regenerated with an added f projector that was set by agreement with VASP.", "The ground state's values with spin–orbit coupling are our DFT code's without it, plus the changes that VASP finds in r²SCAN, since our DFT code can't add it with our PAW files that hold 4f electrons in the core."], "caution": "The crystal's structure or ground state is in some doubt; see the notes after the results.", "values": {"mean_charges_e": {"Tm": 1.82, "Pt": -1.15, "P": -0.67}, "mean_basin_volumes_Å3": {"Tm": 14.3, "Pt": 22.5, "P": 18.3}}, "structure": {"cell": {"a": 4.078, "c": 3.818}, "sites": [["Tm", "1a", 0, 0, 0], ["Pt", "1d", "1/3", "2/3", 0.5], ["P", "1f", "2/3", "1/3", 0.5]], "relaxed_in": "r²SCAN", "starting_structure": "a calculated one from the Materials Project"}, "ground_state": {"method": "r²SCAN", "program": "our DFT code", "energy_above_hull_meV_per_atom": 0, "magnetic_order_without_4f_moments": "none"}, "notes_on_the_results": {"notes": ["The remaining notes are on the crystal's structure and ground state.", "Only estimates put some other structures of this formula higher, so one may still be lower. They rest partly on a stored DFT result in VASP's r²SCAN, shifted by a fit to the scale of our DFT code's r²SCAN, and partly on a structure that a learned potential relaxed, and DFT didn't."]}, "run_times": {"this_property": ["Our DFT code, r²SCAN single point with Bader charges (3 atoms, 4,352 k-points): 18 s on 4 vCPUs (AMD EPYC)."]}}